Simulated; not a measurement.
{"formula": "MoF5", "space_group": "C2/m", "property": "effective masses", "method": {"name": "r²SCAN+U+rVV10 without spin–orbit coupling or phonons, as the bare bands' conductivity masses, averaged over each edge's carriers at 300 K", "program": "The DFT code and BoltzTraP2 26.3.1"}, "notes": ["A carrier's mass is the harmonic mean over directions.", "The distance to the next band is the least at one k-point, among the states within 0.1 eV of the edge.", "A density-of-states mass is that of one band with both spins which would hold as many carriers.", "The moments are held in their order, which a real crystal may have lost at 300 K. Another order, even of nearly the same energy, can halve or double a heavy mass.", "Values are capped at 50 mₑ. A heavier mass is only rough, and the interpolation's noise can make it far too light.", "These masses can depend strongly on the U, and with the same U two codes differed by a quarter in one of our tests. Real carriers in such a crystal may hop as small polarons, which are left out.", "Coordinates of k are in the reciprocal axes of the conventional cell.", "The remaining notes are on the crystal's structure and ground state.", "r²SCAN+U+rVV10 can choose the wrong magnetic order, or give one to a crystal that really has none.", "A U can give moments to a compound with one d electron that really has none, as it does the metal SrVO₃, and VO₂, whose ions really pair."], "caution": "Some of these results are doubtful; see the notes after them.", "values": {"electron_mass_mₑ": 20, "electron_masses_by_direction_mₑ": {"at 3° from the normal to the ab plane": 10, "at 3° from a": 21, "along b": "over 50"}, "electron_density_of_states_mass_mₑ": 10, "effective_density_of_conduction_states_at_300_K_per_cm3": 8.2e+20, "conduction_bottom_at": "zone-boundary point k = (0.5, 0.5, −0.5)", "distance_to_the_next_conduction_band_of_its_spin_eV": 0.0, "distance_to_the_conduction_bottom_of_the_other_spin_eV": 0.06, "hole_mass_mₑ": 14, "hole_masses_by_direction_mₑ": {"along [10−1]": 4.8, "across that direction": "over 50"}, "hole_density_of_states_mass_mₑ": 15, "effective_density_of_valence_states_at_300_K_per_cm3": 1.5e+21, "valence_top_at": "zone-boundary point k = (0, 1, 0)", "distance_to_the_next_valence_band_of_its_spin_eV": 0.05, "distance_to_the_valence_top_of_the_other_spin_eV": 0.08}, "structure": {"cell": {"a": 9.359, "b": 14.082, "c": 4.917, "beta": 98.99}, "sites": [["Mo", "4g", 0, 0.207, 0], ["Mo", "4i", 0.2605, 0, 0.7447], ["F", "4i", 0.1286, 0, 0.4309], ["F", "4i", 0.3427, 0, 0.1045], ["F", "8j", 0.1118, 0.1879, 0.332], ["F", "8j", 0.118, 0.2967, 0.8776], ["F", "8j", 0.1275, 0.1025, 0.8697], ["F", "8j", 0.1249, 0.4058, 0.3631]], "relaxed_in": "r²SCAN+U+rVV10 (U = 2.7 eV on Mo)", "starting_structure": "a calculated one from the Materials Project"}, "ground_state": {"method": "r²SCAN+U+rVV10", "program": "dft", "energy_above_hull_meV_per_atom": 0, "magnetic_order": "ferrimagnetic"}, "notes_on_the_results": {"notes": ["Electrons, whose edge lies at the zone-boundary point k = (0.5, 0.5, −0.5): 10.4 mₑ at 3° from the normal to the ab plane, 20.8 at 3° from a and 310 along b, with a harmonic mean of 20.4. Their density-of-states mass, that of one band with both spins which would hold as many carriers as all their valleys do, is 10.2 mₑ. At the edge's own wavevector, the next band of its spin lies 0.10 eV higher. Among the states within 0.1 eV of the edge, that vertical distance falls to zero. The other spin's edge lies about 0.06 eV higher.", "The valence band comes within 0.02 eV of its top at the zone-boundary point k = (0.5, 0.5, −0.5) too.", "Holes, whose edge lies at the zone-boundary point k = (0, 1, 0): 4.76 mₑ along [10−1] and over 980 across that direction, with a harmonic mean of 14.2. Their band comes within 0.02 eV of that edge at the zone-boundary point k = (0.5, 0.5, −0.5), where the gap counts as direct. Their density-of-states mass, that of one band with both spins which would hold as many carriers as all their valleys do, is 15.3 mₑ. At the edge's own wavevector, the next band of its spin lies 0.20 eV lower. Among the states within 0.1 eV of the edge, that vertical distance falls to about 0.05 eV. The other spin's edge lies about 0.08 eV lower.", "The remaining notes are on the crystal's structure and ground state.", "Its opposed Mo moments are equal, as in an antiferromagnet, and it counts as ferrimagnetic only because no symmetry relates their sites.", "The gap in r²SCAN+U+rVV10 may be too narrow, but a U on Mo or W can also open a gap in a crystal that is really a metal."], "on_the_method": {"known_error": "We have no test on magnets or on crystals of molecules or on bands as narrow as its electrons' and holes', whose masses depend strongly on the functional and the U, and whose real carriers often hop as small polarons."}}, "run_times": {"this_property": ["r²SCAN+U+rVV10 single point with band energies, 5 runs (24 atoms, 128 k-points, spin-polarised): from 19 s (bands at 1 k-point) to 61 s (bands at 320 k-points) on 16 vCPUs (AMD EPYC), summing to 3.7 min.", "BoltzTraP2, band interpolation and Boltzmann transport (24 atoms, 12 bands, 312 irreducible k-points): 5 s on 4 vCPUs (Intel Xeon).", "Together these used 60 vCPU-minutes."]}}